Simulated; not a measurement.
{"property": "capture of carriers at a defect's level", "host": "wurtzite GaN", "formula": "GaN", "space_group": "P6_3mc", "defect": "As on a site of N next to a vacancy of N", "symbol": "As_N–v_N", "level": "(+1/0)", "series": ["Capture at the levels of As_N–v_N in wurtzite GaN", "Capture at the (+1/0) level of As_N in wurtzite GaN, alone and with a neighbouring defect", "Capture at the (+1/0) level of v_N in wurtzite GaN, alone and with a neighbouring defect"], "method": "Every value is calculated by DFT, and not measured, in our plane-wave PAW DFT code. Each is under its method's name: the screened hybrid HSE06; DD-r²SCAN, which is r²SCAN with a share of 1/ε∞ = 0.184 of unscreened exact exchange; the middle-range hybrid HISS; or plain r²SCAN, whose gap is too narrow. The cell has 156 sites, on r²SCAN's lattice, with one mean-value k-point and smooth cutoffs centred on 480 eV (HSE06 and HISS) and 510 eV (DD-r²SCAN and r²SCAN). Each charge's start came from a search of many sites, shapes and spins in r²SCAN and HSE06, on an earlier build. HSE06 relaxed those starts. To find two states that a downhill path joins, one charge's structure is then given the other charge and relaxed. Each method relaxed both states at those spins, and followed each along the line through the minima, with closed shells kept unpolarised. Lower electronic states were searched for at both minima's structures, and not at the other points. The points take a looser SCF tolerance than the default, which moved a test's energy by under 0.2 meV. Where the carrier leaves its orbital on the defect, the difference of the two curves is extended as a straight line. Levels have Kumagai and Oba's correction (Phys. Rev. B 89, 195205), and count from that method's own band edges. The ions beyond the cell are added, as a second vibration that a point charge displaces, to the relaxation energies, Huang–Rhys factors, light, barriers and cross-sections. Cross-sections follow Alkauskas, Yan and Van de Walle (Phys. Rev. B 90, 075202), on each method's anharmonic curves. All take HSE06's electron–phonon coupling with the bands within 26 meV of the edge, uncorrected for the cell's charge, and a point charge's Sommerfeld factor at HSE06's harmonic mean mass. That analysis is by our own code. There is no spin–orbit coupling, dispersion term, vibrational entropy or narrowing of the gap by vibrations.", "lab_check": {"result": "This kind missed most of the marks that were set before it was compared with measurements. Only its levels passed. The figures are HSE06's, mostly for Si, Ge and GaN, and no gate oxide or silicon nitride was checked.", "levels": "Passed in HSE06 and DD-r²SCAN, and missed in the other two. 55 of 57 were found, and missed by 0.13 eV on average (10% of the gap), and by up to 0.67. DD-r²SCAN's missed by 0.13, HISS's by 0.18 and r²SCAN's by 0.28. Differences within a host missed by 0.14 eV, which is 90% of their mean size, though those over 0.2 eV had the right sign in 93% of pairs. The only three in oxides (Ga₂O₃ and ZnO) were all about 0.4 eV too shallow (34 to 71% of their depth). HSE06's gaps of GaN and AlN are 8% too narrow, and the other hybrids' 5 to 16% too wide. Oxides' gaps may be further off.", "relaxation_energies": "Missed. 20 were too large by 0.17 eV on average (53% of the measured mean), as an offset and not a factor, and the other hybrids' were larger still. In GaN about 0.07 eV of that comes from how the measured ones are defined. Changes within a host were good to 28%, and those over 0.1 eV had the right sign in 96% of pairs. Ten phonon energies were 37% too low, largely as they leave out the ions beyond the cell.", "light": "Missed. All 16 energies were too low, by 0.45 eV on average (17%; DD-r²SCAN's missed by 12% and HISS's by 11%) and by up to 1.3 in ZnO, though changes over 0.2 eV within a host all had the right sign. Ten widths in GaN were within 11% on average, but their order was unreliable.", "cross_sections": "Missed badly. 30 of 44 got a value. The 16 that release under three times their relaxation energy were off by a median factor of 10, and by up to 10⁵. The other 14 were off by a median factor of about 6,000, and by up to 10¹⁰ or more, nearly all too low, as were all 7 at attractive centres.", "barriers": "Missed. The cross-sections' own had a value for only 11, which missed by 0.02 eV on average, or as much as their size. Of the 16 classical barriers on the curves, 8 were under 0.1 eV, and the rest were 0.12 to 2.3 eV. So a high barrier or a small cross-section here doesn't show that the real capture is slow."}, "known_error": "A random sample, of 69 levels of 25 defects, was repeated in HSE06 in a cell about twice as large, at one k-point. In gaps over 2 eV the levels moved by 0.3% of the gap on average, the relaxation energies by 1.5% of their mean and the barriers by 5% of theirs. In narrower gaps those were 1.3%, 7% and 27%, the last mostly in a few cases. Cross-sections typically moved under twofold, but at worst by over 10⁵ (in Ge). By the later, fuller set of those repeats, about one in nine distances between the minima, and one in seven Huang–Rhys factors, moved by 10% or more. Searching 26 crossings in all coordinates changed their barriers by about 20% of their mean, and lowered 5 by over 0.1 eV. In a small cell, VASP's HSE06 repeated 172 sums of the two relaxation energies to 0.3% of their mean in the wider gaps, and to 0.5% in the narrower. In one more it ended in another electronic state, and was 55% higher. A barrier that rests on an extended curve is rough. Searching 61 defects again, with three times the random moves, found a lower state at 7 of their 183 stable charges (4%).", "definitions": "Q is the mass-weighted distance along the straight line from the higher charge's minimum (x = 0) to the lower's (x = 1). A charge's relaxation energy is its energy at the other's structure above its own minimum. Its phonon energy is from the cell's curvature along Q about that minimum, and its Huang–Rhys factor counts the phonons in its relaxation. A barrier on the curves is the least classical energy at which the two states meet, with the carrier at its band's edge. Tunnelling or a crossing off the line can make a real activation energy far lower, and a repulsive centre's field adds to it. Marcus's is (released − λ)²/4λ, for the mean relaxation energy λ, where the two are within twofold. A capture is inverted if it releases more than the final charge's relaxation energy. Light's energies are vertical ones, between the level and that band's edge. They're given where they lie in the gap and both charges keep the carrier on the defect, and don't show that it glows. A width is at half height, for a Gaussian. It takes one vibration along the line for all those in the cell, and so is narrower than they would give wherever soft and stiff ones both take part. A cross-section is for direct capture by many phonons alone, into one final structure, and is the coefficient over √(3kT/m), with the density-of-states mass. It leaves out capture through excited or hydrogen-like states, other vibrations, Auger capture and light, so a real one can be far larger. The carrier is taken to be in its band, though many oxides trap holes by themselves. A host's atom between the sites, with an empty site beside it, has sometimes just swung aside by about 1 Å, with its bonds whole. A small v is a vacancy.", "notes_with_values_in_HSE06_unless_they_name_another_method": ["Some of these results are doubtful; see the notes after them."], "band_gap_eV": {"HSE06": 3.21, "DD-r²SCAN": 3.69, "HISS": 4.06, "r²SCAN": 2.36}, "level_above_valence_band_eV": {"HSE06": 2.63, "DD-r²SCAN": 2.82, "HISS": 3.11, "r²SCAN": 1.99}, "distance_between_the_minima_u½Å": {"HSE06": 3.09, "DD-r²SCAN": 3.16, "HISS": 3.19, "r²SCAN": 3.06}, "longest_move_of_an_atom_Å": {"HSE06": 0.2, "DD-r²SCAN": 0.21, "HISS": 0.21, "r²SCAN": 0.2}, "part_of_each_relaxation_energy_from_ions_beyond_the_cell_eV": 0.14, "states": [{"charge": 1, "net_spin_μB": 0, "structure_in_HSE06": "One As lies on a 4-fold site of N, with 4 Ga at 2.25 to 2.28 Å. A 4-fold site of N is empty, 3.06 Å from the As.", "relaxation_energy_eV": {"HSE06": 0.76, "DD-r²SCAN": 0.79, "HISS": 0.86, "r²SCAN": 0.7}, "phonon_energy_meV": {"HSE06": 23, "DD-r²SCAN": 23, "HISS": 24, "r²SCAN": 22}, "Huang_Rhys_factor": {"HSE06": 28.0, "DD-r²SCAN": 29.0, "HISS": 31.0, "r²SCAN": 27.0}}, {"charge": 0, "net_spin_μB": 1, "structure_in_HSE06": "One As lies on a 4-fold site of N, with 4 Ga at 2.26 to 2.31 Å. A 4-fold site of N is empty, 2.98 Å from the As. Of the host's other atoms, these have drawn together: Ga–Ga from 3.18 to 2.61 Å.", "relaxation_energy_eV": {"HSE06": 0.73, "DD-r²SCAN": 0.77, "HISS": 0.83, "r²SCAN": 0.67}, "phonon_energy_meV": {"HSE06": 24, "DD-r²SCAN": 24, "HISS": 25, "r²SCAN": 23}, "Huang_Rhys_factor": {"HSE06": 26.0, "DD-r²SCAN": 28.0, "HISS": 29.0, "r²SCAN": 24.0}}], "electron_capture": {"reaction": "As_N–v_N(+1) + e⁻ → As_N–v_N(0)", "centre": "attractive", "energy_released_eV": {"HSE06": 0.59, "DD-r²SCAN": 0.87, "HISS": 0.95, "r²SCAN": 0.38}, "barrier_rests_on_an_extended_curve_in": "DD-r²SCAN and HISS", "barrier_on_the_curves_eV": {"HSE06": 0.01, "DD-r²SCAN": 0.0, "HISS": 0.0, "r²SCAN": 0.04}, "Marcus's_barrier_eV": {"HSE06": 0.01, "DD-r²SCAN": 0.0, "HISS": 0.0, "r²SCAN": 0.03}, "emitted_light_eV": {"DD-r²SCAN": 0.1, "HISS": 0.12}, "absorbed_light_that_frees_the_carrier_eV": {"HSE06": 1.35, "DD-r²SCAN": 1.66, "HISS": 1.81, "r²SCAN": 1.08}, "direct_multiphonon_cross_section_at_300_K_cm²": {"HSE06": 1.8e-14, "DD-r²SCAN": 2.6e-14, "HISS": 2.5e-14, "r²SCAN": 5.6e-15}, "its_range_among_the_hybrids_in_decades": 0.2, "in_HSE06": {"coupling_eV_per_u½Å": 0.017, "coupling_taken_at": "As_N–v_N(0)", "Sommerfeld_factor_at_300_K": 7.4, "coefficient_at_300_K_cm³_per_s": 4.6e-07, "cross_section_cm²": {"150 K": 4e-14, "450 K": 1e-14}, "its_activation_energy_near_300_K_eV": -0.03}}, "hole_capture": {"reaction": "As_N–v_N(0) + h⁺ → As_N–v_N(+1)", "centre": "neutral", "energy_released_eV": {"HSE06": 2.63, "DD-r²SCAN": 2.82, "HISS": 3.11, "r²SCAN": 1.99}, "Marcus's_barrier_eV": {"HSE06": 1.18, "DD-r²SCAN": 1.33, "HISS": 1.52, "r²SCAN": 0.62}, "emitted_light_eV": {"HSE06": 1.86, "DD-r²SCAN": 2.03, "HISS": 2.25, "r²SCAN": 1.28}, "its_width_at_0_K_eV": {"HSE06": 0.39, "DD-r²SCAN": 0.39, "HISS": 0.41, "r²SCAN": 0.37}, "absorbed_light_that_frees_the_carrier_eV": {"DD-r²SCAN": 3.59, "HISS": 3.94}, "doubts_on_the_cross_section": "In HSE06 the capture releases over three times its relaxation energy, where one vibration gives far too little, and other routes usually take over.", "direct_multiphonon_cross_section_at_300_K_cm²": {"HSE06": "under 1e-24", "DD-r²SCAN": "under 1e-24", "HISS": "under 1e-24", "r²SCAN": 2.2e-21}, "in_HSE06": {"coupling_eV_per_u½Å": 0.011, "coupling_taken_at": "As_N–v_N(+1)", "Sommerfeld_factor_at_300_K": 1.0}}, "agreement_between_methods": {"the_level_lies": {"in the gap's upper half": "HSE06, DD-r²SCAN, HISS and r²SCAN"}, "the_lower_barrier_on_the_curves_is": {"the electron's": "HSE06, DD-r²SCAN, HISS and r²SCAN"}, "the_electron's_capture_is": {"not inverted": "HSE06 and r²SCAN", "inverted": "DD-r²SCAN and HISS"}, "the_hole's_capture_is": {"inverted": "HSE06, DD-r²SCAN, HISS and r²SCAN"}, "range_of_λ_among_the_hybrids_as_percent_of_its_mean": 12}, "atoms_in_HSE06": {"orbital_that_takes_the_carrier": "By Löwdin's projections at x = 0.5 and one k-point, which can make like atoms differ, it has 17% on Ga4 (mostly p), 16% on Ga3 (mostly p), 13% on Ga1 (mostly s), 9% on Ga2 (mostly p) and 6% on N5 (mostly p), and 6% on the half of the atoms that is furthest from the defect.", "bonds_and_near_distances_that_change_most_Å_from_+1_to_0": ["Ga3–Ga4 3.367 → 2.972", "Ga1–Ga2 2.762 → 2.612", "Ga4–N2 1.906 → 1.985", "Ga3–N3 1.908 → 1.986", "Ga1–Ga4 3.236 → 3.164", "Ga2–Ga4 3.290 → 3.218", "N5–Ga8 1.965 → 1.925", "N4–Ga4 1.908 → 1.945", "N1–Ga3 1.909 → 1.945"], "shortest_distances_between_a_vacancy's_neighbours_Å": ["Ga–Ga 2.76 → 2.61 (3.18 in the perfect crystal)", "Ga–Ga 3.37 → 2.97 (3.18 in the perfect crystal)", "Ga–Ga 3.22 → 3.16 (3.18 in the perfect crystal)", "Ga–Ga 3.24 → 3.16 (3.18 in the perfect crystal)", "Ga–Ga 3.28 → 3.21 (3.18 in the perfect crystal)", "Ga–Ga 3.29 → 3.22 (3.18 in the perfect crystal)"], "columns": "atom | place at x = 0, in Å from the defect's middle | move to x = 1, in Å | moments at x = 0 and 1, in μB | Bader charges likewise", "nearest_atoms": ["As1 | 0.00 0.90 1.24 | 0.00 -0.03 -0.07 | 0.00 0.00 | -1.01 -1.02", "Ga1 | 0.00 0.85 -1.04 | 0.00 0.00 -0.10 | 0.00 0.14 | 0.99 0.99", "Ga2 | 0.00 -0.87 -3.20 | 0.00 0.09 0.03 | 0.00 0.10 | 1.24 1.22", "Ga3 | -1.68 -1.86 -0.56 | 0.20 -0.01 0.02 | 0.00 0.15 | 1.47 1.27", "Ga4 | 1.69 -1.87 -0.56 | -0.20 -0.01 0.02 | 0.00 0.16 | 1.47 1.27", "N1 | -1.58 -3.65 -1.24 | -0.01 -0.04 0.00 | 0.00 0.04 | -1.67 -1.68", "N2 | 3.17 -0.89 -1.23 | -0.08 -0.03 0.03 | 0.00 0.00 | -1.67 -1.67", "N3 | -3.17 -0.89 -1.24 | 0.09 -0.03 0.03 | 0.00 0.00 | -1.67 -1.67", "N4 | 1.58 -3.65 -1.24 | 0.01 -0.04 0.00 | 0.00 0.04 | -1.67 -1.68", "N5 | 0.00 0.97 -3.84 | 0.00 0.07 -0.08 | 0.00 0.07 | -1.68 -1.68", "Ga8 | 0.00 0.95 -5.81 | -0.01 0.02 -0.04 | 0.00 0.01 | 1.69 1.69"]}, "curves_in_HSE06": {"columns": "x | Q in u½Å | the cell's energy in eV above its own minimum, of As_N–v_N(+1) | of As_N–v_N(0). Brackets mark a point that the curve leaves out, as one charge's electrons are changing their state there or before it, and a dash one that wasn't obtained.", "points": ["-2.06 | -6.39 | 2.600 | –", "-1.51 | -4.68 | 1.399 | –", "-0.99 | -3.06 | 0.599 | (1.658)", "-0.47 | -1.47 | 0.139 | (1.109)", "0.00 | 0.00 | 0.000 | 0.591", "0.25 | 0.77 | 0.038 | 0.345", "0.50 | 1.55 | 0.154 | 0.158", "0.75 | 2.32 | 0.348 | 0.040", "1.00 | 3.09 | 0.621 | 0.000", "1.47 | 4.54 | 1.345 | 0.151", "2.37 | 7.34 | 3.573 | 1.425", "2.81 | 8.70 | 5.101 | 2.643"]}, "host_crystal": {"primitive_cell_Å": ["3.1839 0.0000 0.0000", "-1.5920 2.7574 0.0000", "0.0000 0.0000 5.1846"], "supercell_matrix": [[3, -1, 1], [-2, -3, 2], [1, -2, -2]], "nearest_image_Å": 12.6, "means_over_directions_in_r²SCAN": {"optical_permittivity": 5.43, "static_permittivity": 9.95, "mean_longitudinal_optical_phonon_meV": 91}, "masses_of_one_band_and_valley_in_HSE06": {"electron": {"density_of_states": 0.2, "harmonic_mean": 0.2}, "hole": {"density_of_states": 1.4, "harmonic_mean": 0.51}}}, "notes_on_the_results": {"notes_with_values_in_HSE06_unless_they_name_another_method": ["This As_N–v_N(+1) lies 0.04 eV above the lowest that was found at that charge. The level between the two charges' lowest states is at 2.67 eV from the valence band's edge."]}, "run_times": ["HSE06 relaxation and search for lower electronic states in our DFT code, 3 runs (155 atoms): 23 to 24 s each on one H100.", "HSE06 in our DFT code: both charges' relaxations, the points of both curves, and the searches for lower electronic states (155 atoms): 161 s on one H100.", "HSE06 relaxation of the perfect supercell, and band edges in the primitive cell, in our DFT code (156 atoms): 19 s on one H200.", "HSE06 electron–phonon couplings with the band edges in our DFT code (155 atoms): 122 s on one H100.", "DD-r²SCAN in our DFT code: both charges' relaxations, the points of both curves, and the searches for lower electronic states (155 atoms): 216 s on one H100.", "DD-r²SCAN relaxation of the perfect supercell, and band edges in the primitive cell, in our DFT code (156 atoms): 17 s on one H200.", "HISS in our DFT code: both charges' relaxations, the points of both curves, and the searches for lower electronic states (155 atoms): 219 s on one H100.", "HISS relaxation of the perfect supercell, and band edges in the primitive cell, in our DFT code (156 atoms): 28 s on one H200.", "r²SCAN in our DFT code: both charges' relaxations, the points of both curves, and the searches for lower electronic states (155 atoms): 781 s on 32 vCPUs (AMD EPYC 9755).", "r²SCAN relaxation of the perfect supercell, and band edges in the primitive cell, in our DFT code (156 atoms): 12 s on one H200."]}